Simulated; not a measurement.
{"formula": "Cs2SnAsH", "space_group": "P2_1/m", "property": "effective masses", "method": {"name": "r²SCAN+rVV10 without spin–orbit coupling or phonons, as the bare bands' conductivity masses, averaged over each edge's carriers at 300 K", "program": "The DFT code and BoltzTraP2 26.3.1", "known_error": "In our tests against HSE06 with spin–orbit coupling, r²SCAN's mean masses were 8% off for the electrons of 12 semiconductors and 13% off for the holes of nine, which were mostly too light."}, "notes": ["A carrier's mass is the harmonic mean over directions.", "The distance to the next band is the least at one k-point, among the states within 0.1 eV of the edge.", "Spin–orbit coupling on its heavy atoms can change the masses markedly.", "Coordinates of k are in the reciprocal axes of the conventional cell."], "caution": "The crystal's structure or ground state is in some doubt; see the notes after the results.", "structure": {"cell": {"a": 7.196, "b": 4.229, "c": 11.377, "beta": 99.56}, "sites": [["Cs", "2e", 0.2074, 0.25, 0.4026], ["Cs", "2e", 0.7189, 0.25, 0.9438], ["Sn", "2e", 0.6889, 0.25, 0.3028], ["As", "2e", 0.1564, 0.25, 0.795], ["H", "2e", 0.4581, 0.25, 0.2048]], "relaxed_in": "r²SCAN+rVV10", "starting_structure": "a calculated one from the Alexandria database"}, "values": {"electron_mass_mₑ": 0.28, "electron_masses_by_direction_mₑ": {"along b": 0.13, "at 11° from c": 0.58, "at 11° from the normal to the bc plane": 0.92}, "electron_density_of_states_mass_mₑ": 0.6, "effective_density_of_conduction_states_at_300_K_per_cm3": 1.2e+19, "conduction_bottom_at": "near k = (0.33, 0, −0.42)", "distance_to_the_next_conduction_band_eV": 0.32, "hole_mass_mₑ": 0.78, "hole_masses_by_direction_mₑ": {"at 4° from [101]": 0.4, "along b": 0.83, "at 22° from a": 7.0}, "hole_density_of_states_mass_mₑ": 1.6, "effective_density_of_valence_states_at_300_K_per_cm3": 5.2e+19, "valence_top_at": "near k = (0.33, 0, −0.42)", "distance_to_the_next_valence_band_eV": 0.38}, "ground_state": {"method": "r²SCAN+rVV10", "program": "dft", "energy_above_hull_meV_per_atom": 1, "magnetic_order": "none"}, "notes_on_the_results": {"notes": ["The remaining notes are on the crystal's structure and ground state.", "At its size, the gap in r²SCAN+rVV10 is typically 20 to 40% too narrow, by our tests, and can be under half the real one."]}, "run_times": {"this_property": ["r²SCAN+rVV10 single point with band energies, 6 runs (10 atoms, 72 k-points): from 9 s (bands at 48 k-points) to 31 s (bands at 243 k-points) on 16 vCPUs, summing to 90 s.", "r²SCAN+rVV10 single point with band energies (10 atoms, 72 k-points, bands at 2 k-points): 10 s on 4 vCPUs (Intel Xeon).", "BoltzTraP2, band interpolation and Boltzmann transport (10 atoms, 4 bands, 724 irreducible k-points): 18 s on 4 vCPUs (AMD EPYC).", "Together these used 26 vCPU-minutes."]}}